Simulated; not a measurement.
{"property": "segregation of a dopant, solute or vacancy to a planar fault", "host": "Ru", "host_structure": "hcp", "fault": "I1 stacking fault on (0 0 0 1)", "guest": "Mn on a site of Ru", "series": ["Guests on sites of Ru at the I1 stacking fault on (0 0 0 1) in hcp Ru"], "definition": "A segregation energy is that of the cell with the guest at a site, less that with it at the reference, 10.7 Å from the fault's middle. A negative one means that the fault binds the guest.", "method": "r²SCAN, with plane waves and PAW, in a fixed periodic cell of 132 sites, in which the faults lie 23 Å apart and the guest 9.4 Å from its images. The learned potential PET-MAD, which knows no charge, relaxed 15 starts, with the guest or its neighbours pushed off each site. r²SCAN relaxed every atom, from each ideal site, keeping each start's symmetry. The plane waves faded out smoothly about a cutoff of 480 eV, with Gaussian smearing of 0.2 eV, and energies are taken to zero width. It was relaxed on 4×4×1 k-points, and its energy is on 7×7×2. The DFT code's search for lower electronic states ran on each final structure, on the coarser mesh, and included magnetic ones. PBEsol and RPBE repeated the main sites as single points on r²SCAN's structures, at 360 and 360 eV. The structures were scaled by 0.996 for PBEsol and 1.011 for RPBE, which brings the pure host to that functional's own volume. There is no spin–orbit coupling, and no vibration or temperature. Neighbours are listed out to 3.22 Å, or to 1.22 times the nearest one's distance if that is more.", "known_errors": "No segregation energy has been checked directly. The changes that they imply in an intrinsic fault's energy missed their check against four measured alloys of Cu and Ag, with 5 to 10% of solute: all fell, as measured, but the median error was 75% (8 mJ/m²), and the three of Cu fell too far. Wider or longer cells, or denser k-meshes, moved the energies of ten substitutional solutes in nonmagnetic elemental metals by 0.005 eV (5%) on average, and at most by 0.02. Larger cells weren't tried in compounds. A search with three times the starts and no symmetry changed one of 13 cases drawn at random, none of them an interstitial, by over 0.01 eV. That was Ni in TiN, by 0.06, which can leave its site in several directions. A metal's expansion is an estimate, corrected by the finer mesh's stress and a guessed stiffness, and can differ by 0.05 Å from its relaxed structure's.", "doubts": ["Some of these results are doubtful; see the notes after them."], "segregation_energy_on_the_site_nearest_the_fault's_middle_eV": {"r2SCAN": -0.188, "PBEsol": 0.01, "RPBE": -0.093}, "agreement": "A method is within 0.01 of zero, so the sign is unsure. They span 0.198, or 204% of their mean size.", "sites": [{"height_ang": 0.0, "segregation_energy_eV": {"r2SCAN": -0.188, "PBEsol": 0.01, "RPBE": -0.093}, "r2SCAN": {"without_the_guest": {"stacking": "cubic", "neighbours_ang": "6 Ru at 2.673, 6 Ru at 2.704", "bader_charge_e": -0.01}, "neighbours_ang": "4 Ru at 2.667, 2 Ru at 2.673, 6 Ru at 2.735", "move_off_the_site_ang": 0.0, "bader_charge_e": 0.71, "moment_muB": 3.28, "segregation_on_the_coarser_mesh_eV": -0.188}}, {"height_ang": -2.17, "segregation_energy_eV": {"r2SCAN": -0.108, "PBEsol": 0.025, "RPBE": -0.04}, "r2SCAN": {"without_the_guest": {"stacking": "hexagonal", "neighbours_ang": "3 Ru at 2.622, 3 Ru at 2.673, 6 Ru at 2.704", "bader_charge_e": 0.0}, "neighbours_ang": "3 Ru at 2.648, 3 Ru at 2.693, 6 Ru at 2.704", "move_off_the_site_ang": 0.02, "bader_charge_e": 0.71, "moment_muB": 3.24, "segregation_on_the_coarser_mesh_eV": -0.111}}, {"height_ang": -4.28, "segregation_energy_eV": {"r2SCAN": 0.017}, "r2SCAN": {"without_the_guest": {"stacking": "hexagonal", "neighbours_ang": "3 Ru at 2.622, 3 Ru at 2.643, 6 Ru at 2.704", "bader_charge_e": 0.01}, "neighbours_ang": "3 Ru at 2.614, 3 Ru at 2.653, 6 Ru at 2.703", "move_off_the_site_ang": 0.01, "bader_charge_e": 0.69, "moment_muB": 3.02, "segregation_on_the_coarser_mesh_eV": 0.009}}, {"height_ang": -8.55, "segregation_energy_eV": {"r2SCAN": -0.015}, "r2SCAN": {"without_the_guest": {"stacking": "hexagonal", "neighbours_ang": "3 Ru at 2.641, 3 Ru at 2.649, 6 Ru at 2.704", "bader_charge_e": 0.0}, "neighbours_ang": "1 Ru at 2.644, 5 Ru at 2.651, 6 Ru at 2.705", "move_off_the_site_ang": 0.01, "bader_charge_e": 0.7, "moment_muB": 3.13, "segregation_on_the_coarser_mesh_eV": -0.023}}, {"height_ang": -10.68, "role": "the reference", "stands_at_eV": 0.0, "r2SCAN": {"without_the_guest": {"stacking": "hexagonal", "neighbours_ang": "6 Ru at 2.640, 6 Ru at 2.704", "bader_charge_e": 0.0}, "neighbours_ang": "1 Ru at 2.637, 4 Ru at 2.643, 1 Ru at 2.650, 6 Ru at 2.705", "move_off_the_site_ang": 0.0, "bader_charge_e": 0.69, "moment_muB": 3.08}}], "change_in_the_fault's_energy_for_each_percent_of_those_sites_mJ_per_m2": {"about": "It's an estimate for dilute guests spread at random, with no segregation. One part sums the energies on the 5 atomic planes of Ru nearest the fault, and is uncertain by about 1.9, from the reference alone. The other is from the fault's own stress, as each per cent changes the lattice by −0.009%, taken as alike along all axes.", "r2SCAN": -9.5, "its_parts": {"from_the_sites": -9.4, "from_the_lattice": -0.1}}, "relaxation_volume_at_the_reference_from_the_cell's_pressure_r2SCAN_ang3": -0.4, "clean_fault_r2SCAN": {"energy_mJ_per_m2": 353, "expansion_along_the_normal_ang": 0.04, "volume_for_each_site_ang3": 13.52}, "perfect_crystal_r2SCAN": {"space_group": "P6_3/mmc (194)", "unstrained_cell_to_which_the_indices_refer": {"a_ang": 2.704, "b_ang": 2.704, "c_ang": 4.263, "alpha": 90.0, "beta": 90.0, "gamma": 120.0}, "bulk_modulus_at_fixed_shape_and_sites_GPa": 338}, "structures_r2SCAN": {"about": "The atoms are those nearest the guest, in Å from it, with z along the fault's normal.", "cell_ang": [[8.113, -4.684, 0.0], [0.0, 9.368, 0.0], [-1.352, 0.781, 23.483]], "at_a_height_of_0.0_ang": ["Mn 0.000 0.000 0.000", "Ru 0.004 1.554 -2.168", "Ru 1.343 0.780 2.168", "Ru -1.343 -0.780 -2.168", "Ru -0.004 -1.554 2.168", "Ru -1.352 0.780 2.170", "Ru 1.352 -0.780 -2.170", "Ru 2.734 0.001 0.001", "Ru 1.366 -2.369 0.001", "Ru -2.734 -0.001 -0.001", "Ru -1.366 2.369 -0.001", "Ru 1.369 2.371 0.000", "Ru -1.369 -2.371 0.000", "Ru 2.695 -1.556 2.164", "Ru -2.695 1.556 -2.164", "Ru -0.004 3.120 2.164", "Ru 2.704 1.556 -2.164", "Ru -2.704 -1.556 2.164", "Ru 0.004 -3.120 -2.164", "Ru 0.007 -0.004 -4.271", "Ru -0.007 0.004 4.271", "Ru 1.346 -3.900 2.174", "Ru -1.346 3.900 -2.174", "Ru 2.710 -3.125 -2.173", "Ru 4.061 -0.784 -2.173", "Ru -4.061 0.784 2.173", "Ru -2.710 3.125 2.173", "Ru -4.056 -2.342 0.000", "Ru 0.000 4.684 0.000", "Ru -4.056 2.342 0.000"], "at_the_reference": ["Mn 0.000 0.000 0.000", "Ru -1.342 0.775 2.133", "Ru 1.353 0.775 2.134", "Ru 0.005 -1.560 2.134", "Ru 1.342 0.781 -2.140", "Ru -0.005 -1.553 -2.140", "Ru -1.352 0.780 -2.142", "Ru 2.704 -0.004 -0.003", "Ru 1.355 -2.340 -0.003", "Ru 1.349 2.345 -0.003", "Ru -1.356 -2.340 -0.003", "Ru -2.705 -0.004 -0.004", "Ru -1.349 2.345 -0.004", "Ru -2.697 -1.564 2.121", "Ru 2.697 -1.557 -2.127", "Ru 0.006 3.117 2.121", "Ru -2.706 -1.558 -2.128", "Ru -0.004 3.122 -2.128", "Ru 2.708 -1.564 2.122", "Ru -0.010 0.006 -4.251", "Ru 0.005 -0.003 4.255", "Ru -4.051 0.779 2.125", "Ru -2.700 3.119 2.125", "Ru 4.052 0.784 -2.132", "Ru 1.347 -3.901 -2.132", "Ru 1.357 -3.907 2.126", "Ru -2.710 3.126 -2.132", "Ru 4.055 2.342 -0.004", "Ru 0.000 -4.683 -0.004", "Ru -4.056 2.342 -0.004"]}, "notes_on_the_results": {"doubts": ["In PBEsol the largest moments at the main sites are 1.31, 2.19 and 1.93 μB, unlike r²SCAN's, so its energies are of another magnetic state."]}, "run_times": ["r²SCAN relaxation of the perfect crystal, in the DFT code (2 atoms): 19 s on 8 vCPUs (AMD EPYC).", "r²SCAN relaxation of a fault, with single points of it and of the perfect crystal, in the DFT code (11 atoms): 214 s on 16 vCPUs (AMD EPYC).", "a search of a guest's sites and forms on the learned potential PET-MAD (132 atoms): 44 s on 16 vCPUs (AMD EPYC).", "r²SCAN runs of the wide cell without a guest, in the DFT code, 2 runs (132 atoms): 211 to 324 s each on 16 vCPUs (AMD EPYC).", "r²SCAN relaxation and single point of a guest at one site, in the DFT code, 4 runs (132 atoms): 1,323 to 2,215 s each on 32 vCPUs (AMD EPYC).", "r²SCAN relaxation and single point of a guest at one site, in the DFT code (132 atoms): 2,007 s on 16 vCPUs (AMD EPYC).", "PBEsol search for the perfect crystal's volume, in the DFT code (2 atoms): 7 s on 8 vCPUs (AMD EPYC).", "PBEsol single points on r²SCAN's structures, in the DFT code, 3 runs (132 atoms): 661 to 1,194 s each on 16 vCPUs (AMD EPYC).", "RPBE search for the perfect crystal's volume, in the DFT code (2 atoms): 9 s on 8 vCPUs (AMD EPYC).", "RPBE single points on r²SCAN's structures, in the DFT code, 3 runs (132 atoms): 932 to 1,014 s each on 16 vCPUs (AMD EPYC)."]}